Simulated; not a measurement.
{"film": "Ni2Si", "face": "δ-Ni₂Si(100)", "precursor": "Ni(CH2CHCH2)2", "co_reactants": ["Si2H6"], "about": "A calculated cycle of thermal atomic layer deposition (ALD), in growth on one face of the film itself, so it says nothing of nucleation on another material. Its values are calculated, and use a measurement only where they say so. The precursor and the process may never have been tried, and volatility wasn't calculated. * marks an adsorbed species, (g) a gas and (s) a solid. Formulas show which atoms are joined, and no multiple bonds.", "caveat": "In rev-vdW-DF2's tests of this slab with Cl, CO and an adatom, a finer k-mesh than the energies' moved an energy of adsorption by up to 0.007 eV (0.5%), a wider cell (where the site was the same) by 0.009 eV (0.7%), and more held layers by 0.07 eV (5.0%), where the percentages are of those energies' mean size. The film is taken to be this form of the crystal, though it may grow in another, or be amorphous.", "series": ["Thermal ALD on δ-Ni₂Si(100) with Si2H6, in which the metal's precursor changes", "Thermal ALD on δ-Ni₂Si(100) from Ni(CH2CHCH2)2, in which the co-reactant changes", "Thermal ALD from Ni(CH2CHCH2)2 and Si2H6, in which the film or its face changes"], "conditions": "Ni(CH2CHCH2)2 at 10 Pa for 2 s, then Si2H6 at 100 Pa for 10 s, each followed by 5 s in vacuum.", "method": {"slab": "The slab was cut from the crystal at rev-vdW-DF2's lattice (a = 5.016, b = 3.715, c = 7.040 Å), and is 6.9 Å thick, with its lowest 44% of atoms held and Ni outermost. In rev-vdW-DF2 it had the lowest surface energy, by only 1 to 3%, of 57 endings of 9 low-index faces that aren't polar, each in its smallest cell, at chemical potentials midway between those of the film's equilibria with its two neighbouring solids.", "dft": "Plane-wave PAW DFT in our DFT code. Each adsorbed fragment and each step was calculated alone on a slab about 11 to 14 Å wide. Learned potentials proposed poses and paths, and rev-vdW-DF2 gave the structures and the adsorbates' harmonic vibrations. r²SCAN+rVV10, optB88-vdW and RPBE are single points on those. optB88-vdW is close kin to rev-vdW-DF2, so their agreement shows little. RPBE has no dispersion, and can leave a molecule unbound on those structures, which acts as a false barrier to its landing, so its kinetics means little for bulky precursors.", "network": "The steps were listed by rule: the loss of each ligand, the scissions of small fragments, chosen transfers of H and of ligands, and the ways to volatile products. A step outside that list may be faster. A metal complex or silane that any of our cycles doses is taken only in the pose in which it lands, even where a step makes it on the face. Some have a form that is lower by 0.2 to about 2 eV, so such a step can be far too slow. A larger ligand breaks down only by the one or two routes that a rough search with the learned potential PET-MAD found easiest, and takes H in one order. That choice matters: for one Ru precursor, adding other cycles' carbon fragments cut the growth 7 to 600 times, and the precursor's own deposition thousands of times.", "rates": "Harmonic transition-state theory, on the adsorbates' own modes less a saddle's lowest, with those under 50 cm⁻¹ raised to that, and ideal gases with their full entropy. There's no tunnelling, and equivalent paths count once. Diffusion and a molecule's landing in its adsorbed state are assumed to have no barrier. An atom joins or leaves a solid, with no barrier, as a bare adatom. On a flat face a lone one usually lies well above the solid, so the last ligand may leave more easily at a real step or island. A metal atom can also do so with one of the face's O, as at a kink, and in a further run with one halogen. Either can give etching, which may or may not be real. Where DFT's layers of a compound film's own elements, or of Al or Zn, gather into islands, atoms also pass straight between those and the solids, which can speed etching as well as growth, though a step's values are a lone adatom's. Other atoms first have to leave theirs.", "simulation": "Our own mean-field rate equations, with 15 sites a nm² and nothing fitted to measurements, ran from the clean face for up to 100 cycles. Residues can go on building up for thousands, so even a growth that isn't marked as still changing may later fall, or stop. By-products never return, one with a metal, Si or B but no C or H leaves no faster than its vapour pressure in that functional allows (where it isn't also a reactant, and the calculated solids and 100 Pa of O2 can make it up; RPBE's is often many powers of ten above the others', and can give false etching), and the face keeps its structure. In a cycle, residues stay on top and block the face, and a solid that their chemical potentials favour is only noted. The precursor was also run by itself, on the steps that all its cycles on this face share, and once more with its metal's carbides, nitrides, oxides and phosphides free to grow and one atomic layer of the film within reach. Any carbon of its own can also become graphite, with no barrier, in a third such run, and in no other. In those three its own O, and its N except on a nitride, are crowded as its other fragments are. No other solid has a surface of its own, so the model can miss the growth of an oxide that ends a real window. The cycles ended sooner only where they repeated exactly, or were very slow to integrate. Any others are marked as still changing if their deposit varied by over 5% plus 0.005 atoms a nm² in the last 30, unless they swing. A swing's mean can depend on the time steps. The metal and each calculated compound of the film's two elements can grow, with no barrier to nucleation or to mixing, though a bare metal atom reaches a compound only through its pure solid, and one atomic layer of the earlier film can react in each cycle, or in the whole of a reactant's run by itself. Many windows rest on that depth. Si or B that nothing takes up stays adsorbed, so its dose limits itself by assumption. Bare foreign adatoms that are under 1e-20 a site name no solid, unless the face also holds islands of them, or bare carbon chains.", "crowding": "A fragment's binding weakens as in DFT's layers of it, or of one with the same two or more atoms other than H, and steeply beyond the densest, which a small cell can make too sharp for a large ligand. Any other, and NH3, is raised by the layer's spreading pressure times its van der Waals footprint, and if it's volatile by at most its binding. Any attraction in DFT's layers is left out, unless single atoms gather into islands. A gas with a calculated vapour pressure counts as volatile above 1e-4 Pa, a sharp switch that can itself start or stop the growth. Only this cycle's own layers lend their curves, so another cycle on this face may crowd the same fragment differently. A molecule that may lie on top of the layer takes almost no room, so one that evaporates slowly can pile up past a layer. A metal complex's saddle is raised as its reactants are, and any other by the mean of its two sides. There are no hydrogen bonds between unlike species, so NH3 and H2O are hindered too much. In 5678 of our rev-vdW-DF2 calculations of a fragment or a saddle in a layer of another, made after this rule was chosen, the mean rise was 0.52 eV, and 0.80 eV by this rule, whose mean error was 0.50 eV (77% of the rises' mean size). 40% of those layers were of O, CO, Cl or F, and 75% on pure metals. A full layer can jam, since a step's products need their whole size in it, which can give a false lack of growth. Growth can be very sensitive to those sizes: making one residue 7% smaller cut one cycle's a hundredfold, and giving fragments that differ only in H their own sizes, in place of one, moved some onsets by over 200 K, in several functionals alike. The model also assumes that H crowds only H, that bare metal atoms crowd only each other, that a co-reactant's own O, N, halogen, Si, B, Al or Zn species crowd only each other (but for O beside a halide or oxide precursor), and that all the rest crowd each other. In DFT's layers those groups do crowd each other. The assumption stands in for a real layer's defects and for reactions on top of it, so the groups' amounts can add up to more than a real face holds. One further run has a single group. Where a layer was calculated in two cells, and its lone fragment binds more strongly in the wider one than in the narrower, that gain is left out, as is any smaller repulsion."}, "checks_against_measurements": ["This model missed our pass mark against published processes (70% of each outcome right, and temperatures within 50 K, better than guessing their median and 75% in order). So did an earlier version, whose cases guided its changes. It ran at its own doses, on flat faces, and is fitted to no case, but wasn't built blind to any. Growth counted, self-limited or not, at any temperature that the paper tried, unless one foreign solid stayed favoured. The figures are rev-vdW-DF2's. Its new cases are too few for a pass. Of 6 processes that grew the metal, it grew it in 3, but all of those are just old cases with one more dose. In 6 that grew an oxide or a nitride, it grew no metal, but nothing else either. For 7 precursors, its temperatures of decomposition were a mean 219 K from the published ones (42% of the absolute temperature; +162 K with its sign), or 120 K (23%; +40 K) if their carbon can become graphite, against 85 K for guessing their median. Many of the published ones are only upper bounds, and one is disputed. On the old cases, which are no test of the changes, it grew the metal in 19 of the 24 that did (RPBE in 4, and rev-vdW-DF2 in 2 if every adsorbate crowds every other), and wrongly in 3 of the 11 that didn't. It was off by 78 K (16%; +58 K) in 18 lowest reported temperatures of growth, against 47 K for guessing, and by 267 K (50%; +255 K) in 8 of decomposition, or 126 K (24%; +37 K) with graphite, against 86 K. Temperatures outside 50 to 650 °C count as those ends, and without graphite 9 of the 15 precursors didn't decompose below 650 °C. Most of the processes that grew the metal burn the ligands of Ru, Rh or Ir, and none confirms the model's growth from a chloride, or of a silicide or an aluminide.", "Against the tabulated enthalpies of 26 whole reactions of 12 precursors (halides, carbonyls and RuO₄), for each molecule of precursor, the mean absolute error was 1.57 eV (47% of the mean size) in rev-vdW-DF2, 1.59 (47%) in r²SCAN+rVV10, 1.94 (57%) in optB88-vdW and 1.76 (52%) in RPBE. Every one was too far uphill in every method, so the methods' spread doesn't show this error. VASP repeated three of them in all but RPBE, and was a further 0.05 to 0.36 eV uphill (2% to 13% of the error). In rev-vdW-DF2, 93 differences between them of over 0.3 eV (5.1 on average) were 15% off, and 95% had the right sign. So rev-vdW-DF2 missed our pass mark (0.5 eV and 15%). For 3 that burn two precursors' ligands, the mean absolute error was 5.53 eV (8.9% of the mean size) in rev-vdW-DF2, 4.46 (7.1%) in r²SCAN+rVV10, 5.67 (9.1%) in optB88-vdW and 4.88 (7.8%) in RPBE. So rev-vdW-DF2 missed our pass mark (the same).", "Against 15 barriers of small molecules on Ru, Rh, Ir and NiAl, derived from measurements (three are those of functionals that match molecular beams, one of them RPBE), the mean absolute error was 0.41 eV (46% of the mean size) in rev-vdW-DF2, 0.50 (55%) in r²SCAN+rVV10, 0.35 (39%) in optB88-vdW and 0.16 (18%) in RPBE. On average rev-vdW-DF2 put the 7 from the gas 0.56 eV (77%) too low, the 5 splittings on the surface 0.29 eV (31%) too low and the 3 recombinations 0.28 eV (22%) too high. In rev-vdW-DF2, 29 differences between them of over 0.2 eV (0.87 on average) were 58% off, and 86% had the right sign. So rev-vdW-DF2 missed our pass mark (0.2 eV and 25%, with differences under 50% off and 85% right in sign). RPBE met it. Trends between faces are barely tested. No measured case had a halogen, a precursor or a large ligand, or was on Mo or a silicide.", "Against 9 binding energies of H, O and small molecules on Ru, Rh and Ir, derived from measurements, the mean absolute error was 0.33 eV (29% of the mean size) in rev-vdW-DF2, 0.49 (43%) in r²SCAN+rVV10, 0.33 (29%) in optB88-vdW and 0.29 (25%) in RPBE. In rev-vdW-DF2, all of them were too strong. RPBE's error is mostly that of NH₃ and two alkanes, which it binds too weakly or not at all. In rev-vdW-DF2, 7 differences between them of over 0.2 eV (0.61 on average) were 25% off, and 100% had the right sign. So rev-vdW-DF2 missed our pass mark (0.2 eV and 25%, with differences under 50% off and 85% right in sign). Trends between faces are barely tested. No measured case had a halogen, a precursor or a large ligand, or was on Mo or a compound."], "this_network": {"fragments": 41, "steps": {"with a saddle": 61}, "layers": 11}, "how_steps_are_given": "Each functional's list is the reaction energy and the barrier (electronic, in eV), and log10 of the rate constant per second at 200, 300 and 400 °C. All are for the bare face, and count from reactants that lie apart, so crowding changes them. A rate is the constant times each reactant's coverage, and a landing's is for one site at its dose's pressure. The bonds and the prefactor are rev-vdW-DF2's, and the prefactor goes with the electronic barrier at 300 °C. The lists of fastest steps rank only scissions, chosen transfers and desorption, and not additions or most other reverse steps, which may be faster.", "cycle": {"simulation": "rev-vdW-DF2's at 125 °C", "outcome": "self-limited growth, off the film's composition, with solid C favoured", "its last cycle's balance for each Ni atom, to two figures, without traces but with side reactions, which an endless supply of gas can make huge": "Ni(CH2CHCH2)2(g) + Si2H6(g) → NiSi2(s) + 1.5 CH3CHCH2(g) + 0.45 CH2CCH2(g) + 0.062 C2H4(g) + 2.5 H2(g)", "route": "One closed route along that cycle's net flows, for one unit of NiSi2. Others run beside it, so its net reaction needn't be the balance.", "net": {"reaction": "Ni(CH2CHCH2)2(g) + Si2H6(g) → NiSi2(s) + 2 CH3CHCH2(g) + 2 H2(g)", "electronic energy, and free energy at 200, 300 and 400 °C with each gas at 1 bar, in eV": {"rev-vdW-DF2": [-3.2, -4.26, -4.5, -4.73], "r²SCAN+rVV10": [-3.29, -4.35, -4.59, -4.83], "optB88-vdW": [-2.91, -3.98, -4.21, -4.45], "RPBE": [-2.76, -3.82, -4.06, -4.3]}, "agreement": "The functionals agree on the sign at 300 °C, where they differ by up to 0.53 eV, or 12% of its mean size.", "by_other_methods": {"about": "Enthalpy at 298 K, partly from measurement. The gases and the solid's free atoms are in each method, in Gaussians, with rev-vdW-DF2's vibrations. The atoms condense by their elements' measured enthalpies of sublimation (CRC Handbook, 2000), and a compound forms from its elements in rev-vdW-DF2. It has no spin–orbit coupling, whose lowering of a heavy atom would put deposition further downhill. No rate or simulation uses it. Against the tabulated enthalpies of 12 reductions of gaseous halides and oxides by H₂, the mean absolute error was 0.46 eV (20% of the mean size) in ωB97M-V, 0.55 (23%) in ωB97M(2) and 0.35 (15%) in CCSD(T). So ωB97M-V missed our pass mark (0.5 eV and 15%). On the 26 reactions by which the slabs' methods were checked, the mean absolute error was 0.72 eV (21% of the mean size) in ωB97M-V, 0.85 (25%) in ωB97M(2) and 0.32 (9.4%) in CCSD(T). On the 3 that burn ligands, the mean absolute error was 1.68 eV (2.7% of the mean size) in ωB97M-V, 1.68 (2.7%) in ωB97M(2) and 0.32 (2.1%) in CCSD(T) (on the 1 that gave a value). No scored case had Rh or Ir. The double hybrid ωB97M(2) can break down on Ni and Co complexes: it gives 4.0 eV for Ni(CO)4 → Ni + 4 CO, over twice CCSD(T)'s 1.9. No scored case had Co.", "enthalpy_at_25_°C_eV": {"CCSD(T)": -3.18, "ωB97M-V": -3.84, "ωB97M(2)": -2.12}}}, "doses": [{"dose": "Ni(CH2CHCH2)2", "sum": "Ni(CH2CHCH2)2(g) + Si* → NiSi(s) + CH3CHCH2(g) + CH2CHCH*", "steps": [{"step": "Ni(CH2CHCH2)2(g) → Ni(CH2CHCH2)2*", "rev-vdW-DF2": [-3.05, 0.0, 3.8, 3.8, 3.8], "r²SCAN+rVV10": [-3.36, 0.0, 3.8, 3.8, 3.8], "optB88-vdW": [-2.93, 0.0, 3.8, 3.8, 3.8], "RPBE": [-1.37, 0.0, 3.8, 3.8, 3.8]}, {"step": "Ni(CH2CHCH2)2* → Ni(CH2CHCH2)* + CH2CHCH2*", "rev-vdW-DF2": [-0.34, 0.34, 9.6, 10.2, 10.6], "r²SCAN+rVV10": [-0.39, 0.33, 9.6, 10.2, 10.7], "optB88-vdW": [-0.33, 0.35, 9.4, 10.1, 10.5], "RPBE": [-0.48, 0.32, 9.8, 10.4, 10.8], "bonds_at_the_saddle": "Ni–C 2.66 Å", "log10_prefactor": 13.1}, {"step": "Ni(CH2CHCH2)* → Ni* + CH2CHCH2*", "rev-vdW-DF2": [0.02, 0.28, 10.0, 10.5, 10.9], "r²SCAN+rVV10": [0.21, 0.4, 8.8, 9.5, 10.0], "optB88-vdW": [-0.09, 0.2, 10.9, 11.3, 11.5], "RPBE": [-0.12, 0.23, 10.6, 11.0, 11.3], "bonds_at_the_saddle": "Ni–C 2.62 Å", "log10_prefactor": 13.0}, {"step": "CH2CHCH2* → CH2CHCH* + H*", "rev-vdW-DF2": [0.63, 0.92, 4.5, 5.9, 7.0], "r²SCAN+rVV10": [0.54, 0.92, 4.5, 5.9, 7.0], "optB88-vdW": [0.7, 0.98, 3.8, 5.3, 6.5], "RPBE": [0.73, 1.1, 2.5, 4.3, 5.6], "bonds_at_the_saddle": "C–H 1.99 Å", "log10_prefactor": 14.0}, {"step": "CH2CHCH2* + H* → CH3CHCH2*", "rev-vdW-DF2": [-0.22, 0.45, 8.0, 8.8, 9.4], "r²SCAN+rVV10": [-0.21, 0.44, 8.2, 9.0, 9.6], "optB88-vdW": [-0.3, 0.48, 7.7, 8.6, 9.2], "RPBE": [-0.34, 0.48, 7.7, 8.6, 9.2], "bonds_at_the_saddle": "C–H 1.58 Å", "log10_prefactor": 12.8}, {"step": "CH3CHCH2* → CH3CHCH2(g)", "rev-vdW-DF2": [1.38, 1.38, 3.0, 5.4, 7.0], "r²SCAN+rVV10": [1.55, 1.55, 1.2, 3.9, 5.8], "optB88-vdW": [1.37, 1.37, 3.1, 5.5, 7.1], "RPBE": [0.62, 0.62, 11.1, 12.1, 12.7], "log10_prefactor": 17.5}, {"step": "Ni* → Ni(s)", "reaction_energy_eV": {"rev-vdW-DF2": -0.06, "r²SCAN+rVV10": -0.2, "optB88-vdW": -0.02, "RPBE": 0.08}}, {"step": "1/2 Ni(s) + Si* → 1/2 NiSi2(s)", "times": "2", "reaction_energy_eV": {"rev-vdW-DF2": -0.05, "r²SCAN+rVV10": -0.16, "optB88-vdW": -0.03, "RPBE": 0.04}}, {"step": "NiSi2(s) → NiSi(s) + Si*", "reaction_energy_eV": {"rev-vdW-DF2": -0.44, "r²SCAN+rVV10": -0.28, "optB88-vdW": -0.45, "RPBE": -0.49}}]}, {"dose": "Si2H6", "sum": "NiSi(s) + Si2H6(g) + CH2CHCH* → NiSi2(s) + CH3CHCH2(g) + 2 H2(g) + Si*", "steps": [{"step": "Si2H6(g) → Si2H6*", "rev-vdW-DF2": [-3.0, 0.0, 5.0, 5.0, 4.9], "r²SCAN+rVV10": [-3.45, 0.0, 5.0, 5.0, 4.9], "optB88-vdW": [-2.71, 0.0, 5.0, 5.0, 4.9], "RPBE": [-2.06, 0.0, 5.0, 5.0, 4.9]}, {"step": "Si2H6* → SiH3SiH2* + H*, with no saddle by assumption", "note": "Many starts of Si2H6* fell apart as they relaxed on the learned potential PET-MAD, so the simulation lets it split and rejoin with no saddle, beside any path that has one. DFT didn't test that.", "reaction_energy_eV": {"rev-vdW-DF2": -0.13, "r²SCAN+rVV10": -0.14, "optB88-vdW": -0.1, "RPBE": -0.1}}, {"step": "SiH3SiH2* → SiH2* + SiH3*", "rev-vdW-DF2": [-0.35, 0.37, 9.0, 9.6, 10.0], "r²SCAN+rVV10": [-0.5, 0.41, 8.6, 9.3, 9.7], "optB88-vdW": [-0.21, 0.39, 8.8, 9.4, 9.9], "RPBE": [-0.21, 0.42, 8.4, 9.1, 9.6], "bonds_at_the_saddle": "Si–Si 3.44 Å", "log10_prefactor": 12.9}, {"step": "SiH3* → SiH2* + H*", "rev-vdW-DF2": [0.37, 0.37, 9.9, 10.5, 11.0], "r²SCAN+rVV10": [0.43, 0.43, 9.4, 10.1, 10.7], "optB88-vdW": [0.39, 0.41, 9.6, 10.3, 10.8], "RPBE": [0.35, 0.37, 9.9, 10.5, 11.0], "bonds_at_the_saddle": "Si–H 2.37 Å", "log10_prefactor": 13.8}, {"step": "SiH2* → SiH* + H*", "times": "2", "rev-vdW-DF2": [0.03, 0.34, 10.3, 10.8, 11.2], "r²SCAN+rVV10": [0.02, 0.41, 9.5, 10.2, 10.7], "optB88-vdW": [0.06, 0.37, 9.9, 10.5, 10.9], "RPBE": [-0.06, 0.3, 10.6, 11.1, 11.5], "bonds_at_the_saddle": "Si–H 2.30 Å", "log10_prefactor": 13.8}, {"step": "SiH* → Si* + H*", "times": "2", "rev-vdW-DF2": [-0.02, 0.22, 11.4, 11.7, 12.0], "r²SCAN+rVV10": [0.17, 0.29, 10.7, 11.1, 11.5], "optB88-vdW": [0.01, 0.29, 10.7, 11.2, 11.5], "RPBE": [-0.05, 0.37, 9.9, 10.5, 10.9], "bonds_at_the_saddle": "Si–H 1.91 Å", "log10_prefactor": 13.7}, {"step": "CH2CHCH* + H* → CH2CHCH2*", "rev-vdW-DF2": [-0.63, 0.29, 10.4, 11.0, 11.3], "r²SCAN+rVV10": [-0.54, 0.37, 9.5, 10.2, 10.7], "optB88-vdW": [-0.7, 0.28, 10.5, 11.0, 11.3], "RPBE": [-0.73, 0.37, 9.6, 10.3, 10.7], "bonds_at_the_saddle": "C–H 1.99 Å", "log10_prefactor": 13.5}, {"step": "CH2CHCH2* + H* → CH3CHCH2*", "values": "as above"}, {"step": "CH3CHCH2* → CH3CHCH2(g)", "values": "as above"}, {"step": "NiSi(s) + Si* → NiSi2(s)", "reaction_energy_eV": {"rev-vdW-DF2": 0.44, "r²SCAN+rVV10": 0.28, "optB88-vdW": 0.45, "RPBE": 0.49}}, {"step": "2 H* → H2*", "times": "2", "rev-vdW-DF2": [-0.04, 0.4, 9.3, 10.1, 10.7], "r²SCAN+rVV10": [-0.05, 0.37, 9.7, 10.4, 10.9], "optB88-vdW": [-0.09, 0.4, 9.4, 10.2, 10.7], "RPBE": [-0.01, 0.47, 8.7, 9.6, 10.2], "bonds_at_the_saddle": "H–H 1.59 Å", "log10_prefactor": 13.7}, {"step": "H2* → H2(g)", "times": "2", "rev-vdW-DF2": [0.58, 0.58, 9.0, 9.9, 10.6], "r²SCAN+rVV10": [0.73, 0.73, 7.4, 8.6, 9.5], "optB88-vdW": [0.52, 0.52, 9.7, 10.5, 11.1], "RPBE": [0.37, 0.37, 11.2, 11.7, 12.1], "log10_prefactor": 15.0}]}]}, "competing_reactions": {"fastest_steps_of_each_reactant_and_ligand": {"Ni(CH2CHCH2)2*": [{"step": "Ni(CH2CHCH2)2* → Ni(CH2CHCH2)* + CH2CHCH2*", "values": "as above"}, {"step": "Ni(CH2CHCH2)2* → Ni(CH2CHCH2)(CH2CHCH)* + H*", "rev-vdW-DF2": [0.28, 0.75, 6.2, 7.4, 8.2], "r²SCAN+rVV10": [0.25, 0.75, 6.2, 7.4, 8.2], "optB88-vdW": [0.36, 0.83, 5.4, 6.7, 7.7], "RPBE": [0.33, 0.82, 5.5, 6.8, 7.7], "bonds_at_the_saddle": "C–H 1.81 Å", "log10_prefactor": 14.0}, {"step": "Ni(CH2CHCH2)2* + H* → Ni(CH2CHCH2)* + CH3CHCH2*", "rev-vdW-DF2": [-0.56, 0.81, 4.2, 5.7, 6.8], "r²SCAN+rVV10": [-0.59, 0.91, 3.2, 4.8, 6.0], "optB88-vdW": [-0.64, 0.78, 4.5, 6.0, 7.0], "RPBE": [-0.82, 0.84, 3.8, 5.4, 6.5], "bonds_at_the_saddle": "Ni–C 2.14 Å, C–H 1.65 Å", "log10_prefactor": 12.8}, {"step": "Ni(CH2CHCH2)2* → Ni(CH2CHCH2)2(g)", "rev-vdW-DF2": [3.05, 3.05, -14.1, -8.5, -4.6], "r²SCAN+rVV10": [3.36, 3.36, -17.5, -11.3, -7.0], "optB88-vdW": [2.93, 2.93, -12.8, -7.4, -3.7], "RPBE": [1.37, 1.37, 3.8, 6.3, 8.0], "log10_prefactor": 18.3}], "Si2H6*": [{"step": "Si2H6* → SiH3SiH2* + H*", "rev-vdW-DF2": [-0.13, 0.02, 13.0, 13.1, 13.1], "r²SCAN+rVV10": [-0.14, 0.01, 13.0, 13.1, 13.1], "optB88-vdW": [-0.1, 0.04, 12.9, 12.9, 13.0], "RPBE": [-0.1, 0.03, 12.9, 13.0, 13.0], "bonds_at_the_saddle": "Si–H 2.08 Å", "log10_prefactor": 13.3}, {"step": "Si2H6* → 2 SiH3*", "rev-vdW-DF2": [-0.85, 0.8, 4.6, 6.2, 7.4], "r²SCAN+rVV10": [-1.06, 0.95, 2.9, 4.8, 6.2], "optB88-vdW": [-0.7, 0.67, 5.9, 7.3, 8.3], "RPBE": [-0.66, 0.83, 4.2, 5.9, 7.1], "bonds_at_the_saddle": "Si–Si 3.29 Å", "log10_prefactor": 13.2}, {"step": "Si2H6* → Si2H6(g)", "rev-vdW-DF2": [3.0, 3.0, -14.2, -8.6, -4.7], "r²SCAN+rVV10": [3.45, 3.45, -19.0, -12.5, -8.0], "optB88-vdW": [2.71, 2.71, -11.1, -6.0, -2.5], "RPBE": [2.06, 2.06, -4.2, -0.3, 2.4], "log10_prefactor": 17.8}], "CH2CHCH2*": [{"step": "CH2CHCH2* → CH2CHCH* + H*", "values": "as above"}, {"step": "CH2CHCH2* → CH2CCH2* + H*", "rev-vdW-DF2": [0.74, 1.2, 1.6, 3.5, 4.9], "r²SCAN+rVV10": [0.72, 1.16, 2.0, 3.9, 5.2], "optB88-vdW": [0.85, 1.36, -0.1, 2.1, 3.7], "RPBE": [0.84, 1.43, -0.9, 1.5, 3.1], "bonds_at_the_saddle": "C–H 1.89 Å", "log10_prefactor": 14.1}, {"step": "CH2CHCH2* → CH2CH* + CH2*", "rev-vdW-DF2": [0.84, 1.21, 0.1, 2.2, 3.8], "r²SCAN+rVV10": [0.72, 1.18, 0.4, 2.5, 4.0], "optB88-vdW": [0.83, 1.28, -0.6, 1.6, 3.3], "RPBE": [0.9, 1.32, -1.1, 1.3, 2.9], "bonds_at_the_saddle": "C–C 2.10 Å", "log10_prefactor": 12.9}]}, "the_precursor_alone": {"about": "One dose and purge of the precursor on the clean face at 400 °C, in rev-vdW-DF2's simulation.", "gases_given_off_less_taken_up_per_nm2": {"CH2CCH2(g)": 200000, "Ni(CH2CHCH2)2(g)": -170000, "CH3CHCH2(g)": 150000, "H2(g)": 25000, "C2H2(g)": 520, "C2H4(g)": 26, "CH4(g)": 13}, "left_on_each_nm2": {"Ni*": 3.9, "C2*": 3.6}, "one_of_its_routes": "Ni(CH2CHCH2)2(g) → Ni(s) + CH3CHCH2(g) + CH2CCH2(g)", "steps": [{"step": "Ni(CH2CHCH2)2(g) → Ni(CH2CHCH2)2*", "values": "as above"}, {"step": "Ni(CH2CHCH2)2* → Ni(CH2CHCH2)* + CH2CHCH2*", "values": "as above"}, {"step": "CH2CHCH2* → CH2CCH2* + H*", "values": "as above"}, {"step": "Ni(CH2CHCH2)* + H* → Ni* + CH3CHCH2*", "note": "Its top is the highest of several saddles.", "rev-vdW-DF2": [-0.2, 0.44, 8.1, 9.0, 9.6], "r²SCAN+rVV10": [0.0, 0.43, 8.3, 9.1, 9.7], "optB88-vdW": [-0.39, 0.49, 7.7, 8.6, 9.2], "RPBE": [-0.45, 0.47, 7.8, 8.7, 9.3], "bonds_at_the_saddle": "Ni–C 2.01 Å, C–H 1.52 Å", "log10_prefactor": 12.9}, {"step": "CH3CHCH2* → CH3CHCH2(g)", "values": "as above"}, {"step": "CH2CCH2* → CH2CCH2(g)", "rev-vdW-DF2": [1.75, 1.75, -0.7, 2.4, 4.6], "r²SCAN+rVV10": [1.97, 1.97, -3.0, 0.5, 2.9], "optB88-vdW": [1.63, 1.63, 0.6, 3.5, 5.5], "RPBE": [0.88, 0.88, 8.6, 10.1, 11.1], "log10_prefactor": 17.8}, {"step": "Ni* → Ni(s)", "values": "as above"}]}, "by_thermodynamics": {"about": "Each reactant's most favourable overall reaction by itself or with the film, whatever its rate, among the calculated solids and this network's gases, by rev-vdW-DF2's free energy at 300 °C.", "Ni(CH2CHCH2)2": {"reaction": "12/7 Ni2Si(s) + Ni(CH2CHCH2)2(g) → 1/7 Ni31Si12(s) + 7/2 C(s) + 5/2 CH4(g)", "electronic energy, and free energy at 200, 300 and 400 °C with each gas at 1 bar, in eV": {"rev-vdW-DF2": [-4.05, -4.83, -4.98, -5.12], "r²SCAN+rVV10": [-4.15, -4.93, -5.08, -5.22], "optB88-vdW": [-4.08, -4.86, -5.01, -5.15], "RPBE": [-3.46, -4.24, -4.39, -4.53]}, "agreement": "The functionals agree on the sign at 300 °C, where they differ by up to 0.69 eV, or 14% of its mean size."}, "Si2H6": {"reaction": "2 Ni2Si(s) + Si2H6(g) → 4 NiSi(s) + 3 H2(g)", "electronic energy, and free energy at 200, 300 and 400 °C with each gas at 1 bar, in eV": {"rev-vdW-DF2": [-1.3, -2.25, -2.41, -2.59], "r²SCAN+rVV10": [-1.14, -2.08, -2.25, -2.43], "optB88-vdW": [-1.09, -2.03, -2.2, -2.38], "RPBE": [-0.76, -1.7, -1.87, -2.04]}, "agreement": "The functionals agree on the sign at 300 °C, where they differ by up to 0.54 eV, or 25% of its mean size."}}, "decomposition_in_the_gas": {"method": "Single points in Gaussian bases in our DFT code, on PBE0-D3(BJ) structures, for the single steps that a search with the learned potential OrbMol-v2 found likeliest. Saddles have transition-state theory's rates, and bonds that break without one a ceiling, from rejoining at every collision. The rates are for 10 Pa of the vapour in 100 Pa of N2, and are forward ones alone, so less is lost where the products rejoin. Surfaces, chains and routes of several steps aren't counted, and can be far faster. Against 5 measured rates of silanes' and aluminium alkyls' eliminations at high pressure, the rates were off by a mean factor of 18.1 in ωB97M-V, 19.8 in PBE0-D3(BJ) and 86.0 in r²SCAN-D4. As free-energy barriers, in ωB97M-V, 8 differences between them of over 0.2 eV (0.68 on average) were 29% off, and 100% had the right sign. So ωB97M-V missed our pass mark (tenfold, with differences under 50% off and 85% right in sign). No transition metal's rate was checked, nor the slowing at low pressure. These rates aren't in the simulation.", "Ni(CH2CHCH2)2": {"fastest_at_400_°C": "Ni(CH2CHCH2)2 → Ni + CH2CHCH2CH2CHCH2", "doubts": ["Some of these results are doubtful; see the notes after them."], "log10 of a ceiling on the calculated channels' forward rate per second at 200, 300 and 400 °C": {"ωB97M-V": [-9.1, -4.5, -1.2], "PBE0-D3(BJ)": [-11.0, -6.0, -2.5], "r²SCAN-D4": [-18.6, -11.8, -7.0], "ωB97M(2)": [-25.7, -17.7, -12.1], "CCSD(T)": [-18.4, -12.1, -7.7]}, "notes_on_the_results": {"doubts": ["The fastest channel, Ni(CH2CHCH2)2 → Ni + CH2CHCH2CH2CHCH2, needs a change of spin, so its real rate may be lower by many powers of ten.", "ωB97M-V's energy of Ni(CH2CHCH2)2 → Ni + CH2CHCH2CH2CHCH2 is 84 kJ/mol below CCSD(T)'s 334 (both electronic), so the main value is unsure.", "The energy of Ni(CH2CHCH2)2 → Ni + CH2CHCH2CH2CHCH2 by ωB97M(2) lies 66 kJ/mol outside the other functionals' 250 to 357 (all electronic). Either side may be wrong."]}}, "Si2H6": {"fastest_at_400_°C": "Si2H6 → SiH4 + SiH2", "doubts": ["Some of these results are doubtful; see the notes after them."], "log10 of the calculated channels' forward rate per second at 200, 300 and 400 °C": {"ωB97M-V": [-7.6, -3.8, -1.2], "PBE0-D3(BJ)": [-9.8, -5.4, -2.5], "r²SCAN-D4": [-9.9, -5.5, -2.6], "ωB97M(2)": [-8.0, -4.1, -1.5], "CCSD(T)": [-8.0, -4.1, -1.5]}, "notes_on_the_results": {"doubts": ["This molecule is one of the check's. At 327 °C and high pressure, ωB97M-V's rate for single molecules is 25 times too fast."]}}}}, "simulated_growth": {"about": "Simulated every 25 °C. Growth is the metal's atoms a nm² in the last cycle, and counts from 0.15. It's unlimited, as in chemical vapour deposition, if it's over 30 or if a dose of the precursor by itself still deposits over a quarter as much after 200 to 1,900 s of it, on the shared steps, which lack any traps or routes that this cycle's add. That deposit may then still be changing, by tenfold or more. What one reactant deposits otherwise is named at about that share, and etching is a net loss of the metal. Such rates assume an endless supply of gas. Self-limited growth needn't be saturated, since the cycle may clear the residues that stop a reactant by itself. A window is where growth is self-limited, the metal's share of the deposit is within 9 at.% of the film's, the precursor doesn't go on depositing with its residues, and no foreign solid is named. One is named only if it's favoured at the end of every dose (in unlimited growth, of the precursor's), among the elements and the incomplete set of compounds, nearly all binary, that were calculated. The face also has to hold over one atom a nm² of each of its foreign elements, even if only in whole ligands, so a solid may be favoured within a window too. Of several, the one that gains most for each of its atoms is named, though another may be more stable. Where the cycles swing, and no solid passes that test in all of them, one that passes it in over half of them is named. Wherever growth passed those tests as self-limited, up to five cycles were also run with the precursor's dose 100 times as long, and likewise with that of any co-reactant with Al or Zn. The precursor's part of a deposit is its metal, and that co-reactant's is all the rest. Unless that part was then under 4.5 atoms a nm², or under 7.5 times the usual growth, whole runs followed with the dose 10 and 100 times as long, and one that swings gives its mean. A rise from one length to the next is steep if each usual dose's length adds over 0.15 atoms a nm², and over a quarter of the usual growth. Growth doesn't count as self-limited where that part passes 45 atoms a nm² (80 for the precursor on a metal, with a co-reactant of Si or B, or with one of Al or Zn where the precursor alone deposits under 0.15) with or after a steep rise, even if it then levels off. Where the hundredfold dose gave under 45, but over 13.5 and over 22.5 times the usual growth, a dose 1,000 times as long was run too, which counts only if its own rise is steep. All those runs start from the clean face, which a longer dose can poison sooner, so a rise can be missed. The amounts are given up to 400 °C, and not for the further runs. All four functionals put every checked deposition from a halide, a carbonyl or RuO4 too far uphill, by about half of its enthalpy's mean size, so a lack of growth, or etching, may be false even where they agree.", "doubt": "Any metal from the precursor by itself grows at this compound face's rates, though it would soon cover the face, so such growth may be false. As the precursor lands, a ligand already lets go of much of its hold on the metal, so its binding includes that, and its first barriers aren't those of the whole molecule. Whether a search finds such a form is partly chance, and can make similar precursors' binding differ by over 2 eV. The precursor's carbon has no sink in the model's main runs, so any that stays shuts the face, and limits the growth by assumption. A lack of deposition by the precursor alone, or a window's upper end, is therefore no sign that it's stable. In the other limit, if its carbon can also become graphite with no barrier, which may be too easy, the precursor alone first goes on depositing at 125 °C in rev-vdW-DF2. Only bare C atoms and chains become graphite, so any other fragments can jam the face, and delay that by over 100 K. Growth counts as self-limited at 150 °C in optB88-vdW, though it's unlimited at a lower temperature. Only thresholds tell the two apart, so it may still rise in step with the dose. In rev-vdW-DF2 at 175 to 300 °C a dose converts or removes nearly all of the main solid in the one layer within reach, so with a deeper reach it might go on. Near or below the simulated amounts of Si*, DFT's layers rebuild the face or react, so their saturation is unsure, and a real face may go on reacting.", "rev-vdW-DF2": {"outcomes": {"50 °C": "self-limited growth, off the film's composition, with solid SiC favoured", "75 to 150 °C": "self-limited growth, off the film's composition, with solid C favoured", "175 °C": "self-limited growth, off the film's composition, with solid C favoured; a dose converts or removes nearly all of the main solid within reach, so the amounts may depend on that assumed depth", "200 to 300 °C": "unlimited growth, off the film's composition, with solid C favoured; a dose converts or removes nearly all of the main solid within reach, so the amounts may depend on that assumed depth", "325 to 650 °C": "unlimited growth, off the film's composition, with solid C favoured"}, "°C": [100, 150, 200, 250, 300, 350, 400], "Ni in a cycle": [2.5, 8.6, 47, 92, 580, 7600, 93000], "Si in a cycle": [5.0, 17, 94, 180, 1200, 15000, 190000], "Ni from the precursor alone, with no sink for its carbon": [0, 0.32, 1.7, 21, 460, 180000, 170000], "the same if its residues can form solids": [0, 0.43, 2.7, 23, 500, 180000, 170000], "Ni from the precursor alone, if its residues can form solids, and its carbon graphite, with no barrier": [0, 1.9, 5.6, 45, 750, 180000, 170000], "atoms a nm² in a cycle with longer doses of Ni(CH2CHCH2)2": {"125 °C": {"times as long": [1, 10, 100], "Ni": [4.3, 11, 43], "Si": [8.6, 22, 86]}}, "C left in broken ligands by its first dose": [8.7, 2.9, 3.9, 4.0, 5.6, 3.9, 7.3]}, "r²SCAN+rVV10": {"outcomes": {"50 °C": "self-limited growth, off the film's composition, with solid SiC favoured", "75 °C": "self-limited growth, off the film's composition, with solid C favoured", "100 to 125 °C": "self-limited growth, off the film's composition, with solid SiC favoured", "150 °C": "self-limited growth, off the film's composition, with solid C favoured", "175 °C": "growth, off the film's composition, with solid SiC favoured; the deposit rises steeply with a longer dose of Ni(CH2CHCH2)2, to several layers", "200 to 325 °C": "unlimited growth, off the film's composition, with solid C favoured; a dose converts or removes nearly all of the main solid within reach, so the amounts may depend on that assumed depth", "350 to 650 °C": "unlimited growth, off the film's composition, with solid C favoured"}, "°C": [100, 150, 200, 250, 300, 350, 400], "Ni in a cycle": [2.6, 8.2, 41, 92, 400, 3000, 23000], "Si in a cycle": [5.3, 16, 83, 180, 800, 6100, 46000], "Ni from the precursor alone, with no sink for its carbon": [0.0054, 0.42, 0.83, 12, 260, 2900, 23000], "the same if its residues can form solids": [0.0053, 0.43, 0.97, 15, 280, 3200, 25000], "Ni from the precursor alone, if its residues can form solids, and its carbon graphite, with no barrier": [0, 1.8, 7.5, 56, 620, 5600, 170000], "atoms a nm² in a cycle with longer doses of Ni(CH2CHCH2)2": {"175 °C": {"times as long": [1, 10, 100], "Ni": [14, 48, 130], "Si": [28, 96, 260]}}, "where_the_layer_swings_from_cycle_to_cycle_so_that_the_last_ones'_mean_is_given": "50 °C", "C left in broken ligands by its first dose": [9.0, 8.6, 6.1, 5.7, 10, 8.8, 7.0]}, "optB88-vdW": {"outcomes": {"50 °C": "self-limited growth, off the film's composition, with solid SiC favoured", "75 to 100 °C": "self-limited growth, off the film's composition, with solid C favoured", "125 °C": "unlimited growth, off the film's composition, with solid C favoured", "150 °C": "self-limited growth, off the film's composition, with solid C favoured", "175 °C": "growth, off the film's composition, with solid C favoured; the deposit rises steeply with a longer dose of Ni(CH2CHCH2)2, to several layers", "200 °C": "growth, off the film's composition; a dose converts or removes nearly all of the main solid within reach, so the amounts may depend on that assumed depth; the deposit rises steeply with a longer dose of Ni(CH2CHCH2)2, to several layers", "225 to 300 °C": "unlimited growth, off the film's composition, with solid C favoured; a dose converts or removes nearly all of the main solid within reach, so the amounts may depend on that assumed depth", "325 to 650 °C": "unlimited growth, off the film's composition, with solid C favoured"}, "°C": [100, 150, 200, 250, 300, 350, 400], "Ni in a cycle": [2.9, 5.1, 16, 68, 1400, 23000, 170000], "Si in a cycle": [5.8, 10, 32, 140, 2700, 47000, 340000], "Ni from the precursor alone, with no sink for its carbon": [0, 0.13, 0.018, 0.028, 950, 180000, 170000], "Ni from the precursor alone, if its residues can form solids, and its carbon graphite, with no barrier": [0, 2.5, 4.7, 73, 2000, 180000, 170000], "atoms a nm² in a cycle with longer doses of Ni(CH2CHCH2)2": {"150 °C": {"times as long": [1, 10, 100], "Ni": [5.1, 9.1, 42], "Si": [10, 18, 83]}, "175 °C": {"times as long": [1, 10, 100], "Ni": [7.1, 27, 59], "Si": [14, 55, 120]}, "200 °C": {"times as long": [1, 10, 100], "Ni": [16, 54, 160], "Si": [32, 110, 320]}}, "C left in broken ligands by its first dose": [8.6, 1.5, 2.4, 2.5, 6.8, 4.2, 6.0]}, "RPBE": {"outcomes": {"50 to 75 °C": "self-limited growth, off the film's composition", "100 to 425 °C": "unlimited growth, off the film's composition, with solid C favoured", "450 to 600 °C": "unlimited growth, off the film's composition", "625 to 650 °C": "unlimited growth, off the film's composition, with solid C favoured"}, "°C": [100, 150, 200, 250, 300, 350, 400], "Ni in a cycle": [2.7, 3.8, 4.4, 17, 41, 41, 40], "Si in a cycle": [5.5, 7.7, 8.8, 34, 82, 82, 81], "Ni from the precursor alone, with no sink for its carbon": [8.0, 230, 4000, 35000, 130000, 170000, 170000], "Ni from the precursor alone, if its residues can form solids, and its carbon graphite, with no barrier": [8.0, 230, 4000, 35000, 130000, 180000, 170000], "C left in broken ligands by its first dose": [6.3, 0.59, 0.0096, 0.04, 0.19, 0.79, 0.3]}, "rev-vdW-DF2, if every adsorbate crowds every other": {"50 to 650 °C": "no growth of Ni2Si"}}, "one_simulated_cycle": {"about": "Cycle 18 of rev-vdW-DF2's simulation at 125 °C, on each nm². Only the largest amounts are given.", "doses": [{"dose": "Ni(CH2CHCH2)2", "gases_given_off_less_taken_up": {"CH3CHCH2(g)": 5.0, "Ni(CH2CHCH2)2(g)": -4.3, "CH2CCH2(g)": 1.9, "C2H2(g)": 0.029}, "left_after_its_purge": {"Si*": 14, "CH2CHCH*": 2.8, "C2*": 0.71, "CH2CHCH2*": 0.32}, "change_in_solids": {"NiSi(s)": 6.9, "NiSi2(s)": -2.6}}, {"dose": "Si2H6", "gases_given_off_less_taken_up": {"H2(g)": 10, "Si2H6(g)": -4.3, "CH3CHCH2(g)": 1.4, "C2H4(g)": 0.27}, "left_after_its_purge": {"Si*": 15, "CH2CHCH2*": 1.5, "C2*": 0.51, "CH2C*": 0.1, "CHC*": 0.084}, "change_in_solids": {"NiSi2(s)": 6.9, "NiSi(s)": -6.9}}]}, "simulated_window_up_to_400_°C": {"rev-vdW-DF2": "none", "r²SCAN+rVV10": "none", "optB88-vdW": "none", "RPBE": "none", "agreement": "No functional has one.", "rev-vdW-DF2, if every adsorbate crowds every other": "none", "self-limited growth, without the window's other conditions": {"rev-vdW-DF2": "50 to 175 °C", "r²SCAN+rVV10": "50 to 150 °C", "optB88-vdW": "50 to 100 and 150 °C", "RPBE": "50 to 75 °C"}}}